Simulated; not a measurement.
{"formula": "La5Sc", "space_group": "Cmmm", "property": "relaxed structure and formation energy", "method": {"name": "r²SCAN", "program": "dft", "known_error": "On alloys and other crystals with few anions or none in our tests, it missed measured formation enthalpies by 0.05 eV per atom and volumes by 1.5% on average. Its competing phases and elements may have used any of our builds. Put on one zero, their energies agreed within 0.13 meV per atom in nine of ten, but about one magnetic run in fifty ended in another state."}, "notes": ["The hull is built from a list of measured and predicted phases of these elements, in the same method. Most of those were relaxed by a learned potential and then loosely by DFT, which in a few left the potential's cell as it was.", "In our tests the cohesive energies of 22 transition metals missed by 0.4 eV per atom on average, and a compound carries its elements' errors in proportion.", "The states at the Fermi level are averaged over about 0.1 eV.", "A label such as La1 counts that element's sites, in the structure's order.", "The formation energy is relative to double hcp La and hcp Sc (ferromagnetic in r²SCAN, unlike the real metal; the moments lower that metal by about 40 meV per Sc atom).", "Our list of phases has no other structure of this formula, so none was compared.", "r²SCAN can give a metal moments that are too large, or that the real one lacks, and can choose the wrong order."], "caution": "Some of these results are doubtful; see the notes after them.", "values": {"formation_energy_eV_per_atom": 0.035, "energy_above_hull_meV_per_atom": 35, "cohesive_energy_eV_per_atom": 3.91, "band_gap_eV": 0.0, "states_at_fermi_level_per_eV_per_atom": 1.16, "unenhanced_sommerfeld_coefficient_mJ_per_K2_per_mol_of_atoms": 2.73, "density_g_per_cm3": 5.75, "volume_Å3_per_atom": 35.59, "magnetic_order": "ferromagnetic", "kind_of_order_is_decided_in_this_method": false, "net_moment_μB_per_formula_unit": 1.04, "dimensions_of_bonding": 3, "is_polar": false, "nearest_neighbours_Å": {"La–Sc": 3.67, "La–La": 3.68}, "neighbours": {"La1": "8 La at 3.68 Å and 4 Sc at 3.69 Å [cuboctahedron]", "La2": "2 Sc at 3.67 Å and 10 La (2 at 3.68, 4 at 3.69 and 4 at 3.72 Å) [cuboctahedron]", "La3": "10 La at 3.68 to 3.72 Å and 2 Sc at 3.68 Å [cuboctahedron]", "Sc": "12 La (4 at 3.67, 4 at 3.68 and 4 at 3.69 Å) [cuboctahedron]"}, "lowest_mixture_of_other_formulas": [{"formula": "La", "share_of_atoms": 0.833}, {"formula": "Sc", "share_of_atoms": 0.167}], "energy_above_that_mixture_meV_per_atom": 35}, "structure": {"cell": {"a": 5.228, "b": 15.642, "c": 5.222}, "sites": [["La", "2a", 0, 0, 0], ["La", "4i", 0, 0.3347, 0], ["La", "4j", 0, 0.1657, 0.5], ["Sc", "2c", 0.5, 0, 0.5]], "relaxed_in": "r²SCAN", "before_relaxation": {"source": "a calculated one from the Alexandria database", "space_group": "Cmmm", "cell": {"a": 5.159, "b": 15.512, "c": 5.151}, "sites": [["La", "2a", 0, 0, 0], ["La", "4i", 0, 0.3364, 0], ["La", "4j", 0, 0.1642, 0.5], ["Sc", "2c", 0.5, 0, 0.5]]}}, "notes_on_the_results": {"notes": ["DFT reaches this structure both by itself and after a learned potential has taken the relaxation's first steps. No distortion of lower symmetry was looked for, except any that an order of spins or orbitals brings, so the crystal may be unstable against one.", "The magnetic order is undecided, since the lowest states are too close to rank with confidence."]}, "run_times": {"relaxation_and_ground_state": ["The learned potential PET-MAD, first guess at the structure, which DFT may not use (6 atoms): 12 s on 4 vCPUs (AMD EPYC).", "r²SCAN single point, 27 runs (6 atoms): from 9 s (200 k-points, light settings) to 49 s (200 k-points, spin-polarised, light settings) on 4 vCPUs (AMD EPYC), summing to 11 min.", "r²SCAN single point, 25 runs (spin-polarised): from 11 s (12 atoms, 100 k-points, light settings) to 2.6 min (12 atoms, 200 k-points) on 16 vCPUs (AMD EPYC), summing to 14 min.", "r²SCAN relaxation, 2 runs (6 atoms): 37 s (192 k-points, 8 steps) and 37 s (72 k-points, spin-polarised, 4 steps) on 4 vCPUs (AMD EPYC).", "r²SCAN relaxation, 21 runs: from 13 s (6 atoms, 200 k-points, 6 steps) to 6.2 min (12 atoms, 200 k-points, spin-polarised, 5 steps) on 16 vCPUs (AMD EPYC), summing to 40 min.", "r²SCAN single point, 3 runs (6 atoms, 200 k-points, spin-polarised, light settings): 55 s to 2.4 min each on 4 vCPUs (AMD EPYC), summing to 5.8 min.", "r²SCAN single point with band energies (6 atoms, 400 k-points, bands at 186 k-points, spin-polarised): 23 s on 16 vCPUs (AMD EPYC).", "Together these used 16 vCPU-hours."]}}